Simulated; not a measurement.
{"formula": "BeGeN2", "space_group": "I-42d", "property": "elastic stiffness", "method": {"name": "r²SCAN, from the stresses under strains of about 1% with the atoms relaxed, at 0 K", "program": "dft", "known_error": "In our tests of r²SCAN on semiconductors and insulators without moments, the bulk modulus was typically 6% from the measured one (167 crystals), and the shear modulus 4%, mostly too high (57)."}, "notes": ["The constants are the independent ones, in Voigt's notation, with x along a and y in the plane of a and b.", "The first three moduli are a polycrystal's, as Hill's means of Reuss's and Voigt's bounds, and they give the sound speeds and the Debye temperature. The hydrostatic bulk modulus is a single crystal's, in the limit of zero pressure. The minimum conductivity is Cahill's estimate of what vibrations alone would carry in the same solid fully disordered, at high temperature, and isn't the crystal's.", "An elastically stable crystal can still have unstable vibrations.", "The remaining notes are on the crystal's structure and ground state.", "The gap in r²SCAN is typically 20 to 30% too narrow, by our tests."], "structure": {"cell": {"a": 4.177, "c": 8.429}, "sites": [["Be", "4a", 0, 0, 0], ["Ge", "4b", 0, 0, 0.5], ["N", "8d", 0.2321, 0.25, 0.125]], "relaxed_in": "r²SCAN", "starting_structure": "a calculated one from the Alexandria database"}, "values": {"bulk_modulus_GPa": 209, "shear_modulus_GPa": 155, "young_modulus_GPa": 373, "poisson_ratio": 0.2, "elastically_stable": true, "elastic_constants_GPa": {"C11": 337, "C12": 141, "C13": 141, "C33": 361, "C44": 207, "C66": 204}, "density_g_per_cm3": 4.95, "hydrostatic_bulk_modulus_GPa": 209, "bulk_modulus_bounds_GPa": [209, 209], "shear_modulus_bounds_GPa": [146, 165], "universal_anisotropy_index": 0.63, "bulk_over_shear_modulus": 1.35, "young_moduli_along_x_y_z_GPa": [255, 255, 278], "linear_compressibilities_along_x_y_z_per_TPa": [1.66, 1.66, 1.47], "longitudinal_sound_speed_km_per_s": 9.17, "transverse_sound_speed_km_per_s": 5.6, "mean_sound_speed_km_per_s": 6.18, "debye_temperature_K": 879, "minimum_lattice_thermal_conductivity_W_per_m_K": 2.6}, "ground_state": {"method": "r²SCAN", "program": "dft", "energy_above_hull_meV_per_atom": 0, "magnetic_order": "none"}, "run_times": {"this_property": ["r²SCAN relaxation in a fixed cell for the elastic constants, 4 runs (8 atoms, 245 k-points, 4 steps): 12 to 20 s each on 4 vCPUs (AMD EPYC), summing to 65 s."]}}